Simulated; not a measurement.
{"material": "amorphous C₃₁N₂₈Si₂₄H₁₇ at 2.138 g/cm³", "nominal_atomic_percent": {"C": 31.0, "H": 17.0, "N": 28.0, "Si": 24.0}, "how_its_cells_were_made": "Learned potentials (NEPs) cooled 6 melts of about 113 atoms (starting temperature 3700 to 4000 K) at 8.5 to 35 K/ps, at the stated density. Of several coolings of each, the amorphous one of lowest energy was annealed by the learned potential PET-MAD. The amorphous ones were 6 from NEP89. VASP, in r²SCAN+rVV10 without spin, then relaxed each glass's atoms at 0 K. Springs hindered gas molecules from forming while it was hot. The density is an input. So fast a quench leaves far more dangling bonds than a real film has, and the composition may really crystallise or unmix.", "cell": "Number 5 of 6. One cell's values scatter about the glass's.", "atoms_in_the_cell": {"C": 35, "H": 20, "N": 32, "Si": 27}, "structure": {"method": "A learned potential's quench, last relaxed in r²SCAN+rVV10 by our DFT code.", "cubic_cell_side_angstrom": 10.856, "positions_angstrom": {"C": [[9.58, 8.77, 8.01], [8.64, 8.85, 2.79], [1.68, 5.42, 3.11], [6.4, 4.23, 3.16], [8.84, 7.79, 3.57], [5.23, 4.64, 1.06], [2.96, 9.2, 3.96], [6.31, 3.84, 4.54], [10.62, 6.34, 6.1], [3.83, 8.26, 6.03], [10.69, 0.37, 3.63], [3.47, 9.49, 9.27], [2.53, 9.77, 8.46], [7.49, 3.02, 5.04], [3.57, 8.19, 4.6], [4.01, 4.68, 0.33], [3.97, 4.71, 3.16], [2.02, 2.19, 3.91], [7.8, 1.98, 4.32], [7.64, 4.48, 1.09], [10.67, 0.38, 4.96], [0.59, 6.35, 5.04], [5.14, 4.07, 5.28], [5.2, 4.55, 2.48], [7.62, 4.26, 2.46], [2.78, 4.79, 0.93], [10.29, 9.91, 7.71], [6.3, 10.38, 8.53], [9.51, 1.93, 10.09], [2.77, 4.96, 2.39], [2.74, 4.97, 5.3], [6.45, 4.59, 0.38], [3.95, 4.6, 4.61], [1.69, 5.51, 4.52], [5.85, 9.66, 2.83]], "H": [[8.74, 6.77, 3.2], [8.91, 1.55, 9.27], [0.8, 5.73, 2.57], [0.72, 8.08, 2.4], [1.38, 3.0, 4.25], [8.59, 4.54, 0.56], [2.67, 10.04, 4.59], [3.67, 9.26, 6.47], [4.12, 2.29, 1.65], [7.16, 6.99, 5.63], [3.0, 2.55, 3.65], [4.06, 4.52, 10.12], [2.12, 1.5, 4.75], [0.44, 7.2, 4.37], [8.83, 2.48, 10.75], [9.98, 7.21, 6.13], [3.91, 7.3, 4.07], [9.11, 7.89, 4.61], [8.55, 4.12, 2.99], [6.45, 4.64, 10.16]], "N": [[7.8, 6.78, 9.2], [4.85, 7.28, 9.65], [1.03, 8.84, 1.8], [4.41, 1.14, 8.46], [0.71, 3.98, 7.34], [9.73, 8.08, 0.04], [9.46, 1.9, 7.08], [6.8, 8.78, 0.34], [5.67, 5.27, 7.89], [10.62, 6.07, 9.0], [2.66, 5.79, 8.38], [7.47, 7.15, 6.58], [9.11, 10.66, 1.16], [3.88, 8.65, 1.13], [10.63, 2.8, 9.6], [6.5, 2.62, 7.52], [2.55, 0.25, 1.84], [6.12, 9.53, 3.97], [4.89, 0.19, 0.33], [0.5, 10.32, 10.33], [0.44, 1.87, 1.2], [6.86, 9.13, 8.42], [4.19, 7.26, 6.72], [3.5, 3.33, 7.59], [2.64, 2.05, 10.33], [1.76, 7.52, 10.37], [8.59, 4.61, 7.45], [7.81, 0.81, 3.85], [8.09, 10.07, 6.05], [1.39, 1.31, 8.01], [5.56, 0.62, 5.79], [1.57, 4.65, 0.1]], "Si": [[6.53, 7.92, 9.67], [10.31, 5.19, 7.5], [1.23, 1.17, 2.6], [5.19, 3.74, 7.15], [7.95, 8.72, 7.13], [3.44, 8.05, 10.43], [2.36, 4.56, 7.13], [9.6, 0.19, 6.39], [0.11, 2.46, 7.92], [7.34, 5.86, 7.76], [10.33, 0.66, 0.29], [9.48, 7.38, 9.32], [5.8, 0.96, 7.4], [6.8, 10.69, 5.12], [1.42, 5.96, 9.67], [0.92, 10.56, 8.61], [4.34, 6.44, 8.18], [3.54, 1.24, 0.81], [2.62, 9.42, 2.16], [1.11, 2.91, 10.78], [5.38, 9.55, 1.07], [0.54, 8.7, 0.17], [9.1, 10.67, 2.9], [4.87, 10.75, 9.49], [2.97, 1.98, 8.58], [8.5, 9.01, 0.93], [8.1, 3.01, 6.89]]}}, "density": {"method": "It's an input.", "g_per_cm3": 2.14}, "pressure": {"method": "The static pressure at that density, in r²SCAN+rVV10 by our DFT code.", "known_error": "It was within 1.5 GPa of VASP's in 19 films. It depends on the quench, and isn't a prediction of a deposited film's stress.", "gpa": -4.2}, "thermal_conductivity": {"method": "Calculated by the harmonic theory of Allen and Feldman, in r²SCAN+rVV10 without spin, by our plane-wave PAW DFT code. That relaxed the cell's atoms again at its volume, to 0.003 eV/Å, and found its force constants by perturbation theory, at 500 eV and the k-point (¼, ¼, ¼). They were interpolated to 4×4×4 wavevectors. The long-ranged forces of the Born charges are left out in this cell, where the filled and empty levels at that k-point, which may be a defect's, lie within 0.5 eV, and the levels there are smeared by 0.05 eV. A mode's diffusivity sums its couplings to the others by the heat flux, and we gave that sum's delta function a Gaussian's standard deviation of 1.9 meV, which is four spacings of the lower half of the modes. The modes have Bose–Einstein statistics, and the structure is frozen at every temperature. Anharmonicity, the long free paths of sound waves, any electrons' heat and a film's interfaces are left out.", "known_error": "It failed its check, and can read far too low. For 17 films of silicon nitride, silicon and carbon at room temperature, it gave a median 0.7 of the measured value, and 0.4 to 1.0 for eight in ten. It told them apart no better than one constant does. Hydrogenated silicon came out at a third of the measured value, and a bulk diamond-like carbon at under a tenth. Three carbon films read 0.8 to 1.5 at room temperature, and 0.4 to 0.9 at 100 K.", "cautions": ["Some of these results are doubtful; see the notes after them."], "at_300_k_w_per_m_k": 0.835, "along_x_y_and_z_at_300_k_w_per_m_k": [0.957, 0.718, 0.83], "by_temperature_w_per_m_k": {"100 K": 0.328, "150 K": 0.513, "200 K": 0.654, "250 K": 0.759, "300 K": 0.835, "400 K": 0.935, "500 K": 0.992, "600 K": 1.03}, "notes_on_the_results": {"cautions": ["In this cell, halving or doubling the Gaussian changes the value at 100 K by 10%."]}}, "run_times": ["r²SCAN+rVV10 relaxation, perturbation theory and Allen–Feldman sums in our DFT code (114 atoms): 630 s on 16 vCPUs (AMD EPYC)."]}